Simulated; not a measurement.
{"formula": "Sr2CaPN", "space_group": "P4/mmm", "property": "refractive index and optical absorption", "method": {"name": "r²SCAN by independent particles, moved to HSE06's gap, without excitons, local fields, phonons or spin–orbit coupling", "program": "dft", "known_error": "In our tests on 54 crystals with direct gaps over 1.2 eV, it missed the refractive index measured below the gap by 3% on average, while Abbe numbers were about a quarter too high, and absorption near the edge was often only half the measured."}, "notes": ["The onsets share the error of HSE06's gap. In our tests on 150 semiconductors to which it gave 1 to 4 eV, HSE06 missed the measured gap by 0.3 eV on average, and was up to about 1 eV too narrow in ionic ones."], "caution": "Some of these results are doubtful; see the notes after them.", "structure": {"cell": {"a": 5.053, "c": 4.723}, "sites": [["Sr", "2e", 0, 0.5, 0.5], ["Ca", "1a", 0, 0, 0], ["P", "1c", 0.5, 0.5, 0], ["N", "1b", 0, 0, 0.5]], "relaxed_in": "r²SCAN", "starting_structure": "a calculated one from the Alexandria database"}, "values": {"refractive_index_at_long_wavelengths": 2.65, "electronic_permittivity": 7.02, "refractive_index_at_589_nm": 3.05, "refractive_index_at_589_nm_by_polarisation": {"across c": 3.09, "along c": 2.98}, "birefringence_at_long_wavelengths": 0.145, "birefringence_at_589_nm": 0.118, "abbe_number": null, "onset_of_direct_absorption_at_1_per_μm_eV": 1.15, "onset_above_band_gap_eV": 0.08, "onset_of_direct_absorption_at_10_per_μm_eV": 2.42, "direct_absorption_at_589_nm_per_μm": 2.8, "efficiency_of_an_ideal_solar_cell_0.5_μm_thick_by_direct_absorption_percent": 27.6}, "ground_state": {"method": "r²SCAN", "program": "dft", "energy_above_hull_meV_per_atom": 64, "magnetic_order": "none"}, "notes_on_the_results": {"notes": ["Every transition is moved up by 0.41 eV, which makes the least direct gap 1.07 eV, as in HSE06. That is also its band gap.", "The transition across r²SCAN's least direct gap, at Γ, is allowed: its Kane energy 2|p|²/m is 1.20 eV, as a mean over polarisations (1.8 across c and 0.00 along c). That is summed over the 2 transitions within about 0.03 eV of the lowest.", "Some polarisation reaches 1 per μm at 1.11 eV, and at 1.97 eV all of them do, a spread of 0.86 eV. By axis, it is first reached at 1.11 eV across c and 1.97 eV along c.", "Up to 8 eV, the mean ε₂, smoothed by 0.1 eV, has peaks of 10 at 4.4 eV, 9.6 at 5.2 eV and 3.7 at 6.9 eV.", "Light of 589 nm lies above the direct gap, so the index there is the real part of a complex one, which we haven't tested and which can change fast with the wavelength. The mean index rises by 0.3797 from 656 to 486 nm, for an Abbe number of 5.4, which doesn't count, since the crystal absorbs at or near those wavelengths.", "Sunlight (AM1.5G) offers 44.9 mA/cm² above the band gap of 1.07 eV, of which a film 500 nm thick on a mirror, with no reflection at its front, absorbs 38.7. With only the radiative loss of a perfect absorber with that gap, a film's efficiency would be 27.6%.", "The remaining notes are on the crystal's structure and ground state.", "At its size, the gap in r²SCAN is typically 20 to 40% too narrow, by our tests, and can be under half the real one."]}, "run_times": {"this_property": ["HSE06 single point (5 atoms, 128 k-points): 8 s on 16 vCPUs (AMD EPYC).", "r²SCAN single point with independent-particle optics (5 atoms, 250 k-points, 58 bands, k·p interpolation between the k-points): 29 s on 4 vCPUs (AMD EPYC).", "r²SCAN single point with independent-particle optics (5 atoms, 250 k-points, 1 k-point for the optics, 24 empty bands): 8 s on 4 vCPUs (AMD EPYC).", "Together these used 4.6 vCPU-minutes."]}}